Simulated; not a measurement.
{"formula": "CaAg4As2", "space_group": "R-3m", "property": "optical response and colour of a metal", "method": {"name": "r²SCAN", "program": "dft", "known_error": "In our tests on 21 metals, its reflectance near 633 nm missed the measured one by 4 percentage points in the median, but by 19 to 28 in copper, TiN and AuAl₂, and in an earlier test by 38 in VN."}, "notes": ["The spectrum is that of independent particles, without local fields or spin–orbit coupling. The free electrons' damping isn't calculated, but taken as 0.1 eV. The transitions between bands are smeared by 0.1 eV, and their lifetimes, which would smooth peaks and dips, are left out.", "A reflectance is a flat surface's at normal incidence, and the colour is that of its mirror reflection in daylight. They and ε are means over polarisations. The film is free-standing and has that mean ε, and the sunlight is AM1.5G. The sphere is far smaller than the wavelength, and a value for a range is a mean over photon energy.", "r²SCAN puts the filled d bands of Ag too high, so any transitions from them begin too low, in a true metal by some tenths of an eV.", "The lowest plasmon is taken as the first energy at which ε₁ rises through zero with an ε₂ under 2, or under 5 if that zero is sharp. The strongest peak of energy loss can lie far higher. Over 8 eV ε₁ often grazes zero, so the plasmon can be many eV wide, and another zero could have counted. Its energy hasn't been tested against measurement."], "structure": {"cell": {"a": 4.542, "c": 23.365}, "sites": [["Ca", "3a", 0, 0, 0], ["Ag", "6c", 0, 0, 0.1456], ["Ag", "6c", 0, 0, 0.4275], ["As", "6c", 0, 0, 0.2613]], "relaxed_in": "r²SCAN", "starting_structure": "a guess, made by putting other elements into another crystal's structure, and relaxing or resizing it with learned potentials"}, "values": {"unscreened_plasma_energy_of_free_electrons_eV": 1.69, "polarisation_of_plasmon_and_onset": "none, as they are those of the mean ε", "lowest_plasmon_eV": 11.99, "interband_onset_eV": null, "reflectance_percent": {"450 nm": 44, "550 nm": 50, "633 nm": 50, "650 nm": 50}, "permittivity_at_633_nm": {"ε1": 13, "ε2": 21}, "interband_ε2": {"0.5 eV": 8.8, "0.75 eV": 8.1, "1 eV": 5.6, "1.25 eV": 5.6, "1.5 eV": 7.5, "2 eV": 21, "3 eV": 13, "5 eV": 7.0}, "colour_CIELAB": {"L*": 76, "a*": -2, "b*": 6, "C*": 6}, "sunlight_absorbed_by_an_opaque_piece_percent": 56, "daylight_through_a_10_nm_film_percent": 22, "width_of_hyperbolic_range_eV": 0.0, "absorption_of_a_small_sphere_in_water_um2_per_um3": {"400 to 700 nm": 12, "700 to 1350 nm": 2.0}, "mean_interband_ε2_from_800_to_2500_nm": 6.9}, "ground_state": {"method": "r²SCAN", "program": "dft", "energy_above_hull_meV_per_atom": 36, "magnetic_order": "none"}, "notes_on_the_results": {"notes": ["The mean ε₁ first rises through zero at 0.35 eV, but with an ε₂ of 16 that is too damped to count as a plasmon. The lowest zero that is sharp, or has little loss, is the plasmon at 11.99 eV.", "Up to 8 eV, the mean ε₂ of the transitions between bands has a local peak of 21 at 2.0 eV. It is already over 1 at 0.3 eV, the lowest energy that is looked at, so no onset is given. A clear window, in which it stays under 1 just above the plasmon, is looked for only where the plasmon lies under 5 eV.", "At 633 nm, depending on the polarisation, it reflects 49% across c and 52% along c, a contrast of 4 points by the unrounded values.", "The absorption of a small sphere of it in water has no strong, clear peak between 0.5 and 5 eV, but rises to 69 μm² per μm³ by 5 eV. The sphere's plasmon needs ε₁ near −3.5 and a small ε₂.", "From 4.15 eV to 4.58 eV, ε₁ is negative for one polarisation and positive for another, and that is the widest of several such stretches. But to count as hyperbolic it has to be larger in size than ε₂ in both, and no such range is 0.05 eV wide. Within that stretch it comes nearest at 4.40 eV, where ε is −2.0 + 11i across c and 0.72 + 9.3i along c."]}, "run_times": {"this_property": ["r²SCAN single point with independent-particle optics (7 atoms, 500 k-points, 105 bands, k·p interpolation between the k-points): 58 s on 4 vCPUs (AMD EPYC)."]}}